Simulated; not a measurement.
{"property": "XPS core-level shifts at a defect", "host": "wurtzite GaN", "formula": "GaN", "space_group": "P6_3mc", "defect": "In on a site of Ga next to an interstitial H", "symbol": "In_Ga–H_i(+1)", "charge": 1, "series": ["Core-level shifts of In in wurtzite GaN", "Core-level shifts of the host's atoms around a guest on a site of Ga next to an interstitial H in wurtzite GaN"], "method": "Every value is calculated by DFT, and not measured, in the plane-wave PAW program VASP 6.6.1. The cell has 156 sites, on a lattice from r²SCAN in our DFT code, with one mean-value k-point, a cutoff of 410 eV, a finer grid for the density than usual and the PAW files Ga_d_GW, H, In_d and N. The start is the lowest state of this charge in an earlier search of many sites, shapes and spins, in r²SCAN and HSE06. Its relaxation is in the meta-GGA r²SCAN, as a closed shell. That state's bonds, charges and core levels are used to choose at most three atoms, within 5.5 Å of the defect. On that structure, r²SCAN, the screened hybrid HSE06 and the GGA PBEsol give each one's binding energy as the difference of two total energies (ΔSCF), without and with a whole core hole. Its electron leaves the cell, the valence electrons relax, and the atoms and the other core electrons are held. The hole has no spin, and there is no spin–orbit coupling. Such an energy holds a constant of the PAW file, so only its shift is given, from a reference in the same supercell. Our own code aligns each cell with the perfect one by its far atoms' core levels, and takes out the potential of a charged defect's images, as Kumagai and Oba's point charges (Phys. Rev. B 89, 195205) in the crystal's calculated static permittivity. Bader charges are from critic2, with the smooth valence density summed in the whole density's basins, so they can differ from all-electron ones. The warm-ups start from neutral atoms' density, which in a charged cell draws a harmless warning from VASP's mixer (BRMIX).", "definitions": "A positive shift is to a higher binding energy. It's that between two peaks of one sample, with one Fermi level, in the limit of few defects. A defect that moves the Fermi level also moves all the peaks together, which isn't counted. A charged defect's own potential is counted, with no screening by free carriers or by a nearby defect of the other sign. The initial-state part is from the Kohn–Sham core level in the ground state, and the screening part is the rest, which is negative where the electrons screen the hole better than at the reference. The final state is the one that an SCF with a closed shell reached, and there are no satellites, widths or intensities. Few atoms lie beside a dilute defect, so a shift doesn't show that its peak could be seen. A small v is a vacancy.", "lab_check": "This method missed its lab check, whose mark was a mean miss of 25%. On 36 shifts of a host's atom with one or two known bonds changed, r²SCAN's mean miss was 0.63 eV, or 56% of the measured shifts' mean size (59% in HSE06 and 52% in PBEsol). Of the 34 that were measured at 0.3 eV or more, it gave 33 the right sign and 1 almost no shift, but it gave the smaller shift of Si–H in silicon the wrong sign. All are lines of O, C, Si, Ge or As, so no metal's line was checked, and none was measured at a lone defect in a bulk crystal. They are of the same bond at a surface, at an interface or in a film, where its strain, screening and charge differ. Our shift was too large in 13 of the 14 where our defect was charged (mostly O–H), and too small in 15 of the 22 where it was neutral. On 6 shifts between two forms of a guest, mostly in heavily doped or implanted samples, r²SCAN's mean miss was 2.55 eV (89%), with every sign right. Most of that miss is from two shifts in SiO₂ between forms of opposite charge, which it made about 2.5 times too large.", "known_error": "In our tests in r²SCAN, a cell about twice as large moved 35 shifts at 16 charged defects by a mean 0.02 eV (1.5% of their mean size) and at most 0.08, and 12 shifts at 6 neutral ones by a mean 0.04 eV (6%) and at most 0.15, at a deep defect in silicon. A cutoff of 600 eV with harder PAW files for the light elements moved 20 shifts by a mean 0.01 eV (0.7%). Like atoms' core levels in the perfect cells differ by up to 0.04 eV, and mostly by under 0.01, so a shift of under 0.1 eV means little. Searching 61 defects again, with three times the random moves, found a lower state at 7 of their 183 stable charges (4%).", "notes": ["H has no core level."], "lines": [{"line": "In 3d", "atom": "In1", "which": "the defect's own In", "neighbours_in_r²SCAN": "4 N at 2.08 to 2.23 Å", "Bader_charge_in_r²SCAN_e": 1.59, "against": "the line of In_Ga(0) in the same crystal", "shift_eV": {"r²SCAN": 1.03, "HSE06": 1.05, "PBEsol": 0.96}, "agreement_between_methods": "The three methods agree on the sign. They span 0.09 eV, or 9% of their mean size.", "parts_in_r²SCAN_eV": {"initial_state": 0.98, "screening": 0.05}, "alignment_and_images_included_in_r²SCAN_eV": 0.34, "reference_sites_in_r²SCAN": [{"neighbours": "4 N at 2.10 to 2.11 Å", "Bader_charge_e": 1.55}]}, {"line": "N 1s", "atom": "N3", "which": "an N that is bonded to H, and is on or near a site of its own, 1.0 Å from the nearest part of the defect", "neighbours_in_r²SCAN": "1 H at 1.03 Å, 3 Ga at 2.04 to 2.05 Å and 1 In at 2.23 Å", "Bader_charge_in_r²SCAN_e": -1.6, "against": "the line of N in the perfect crystal", "shift_eV": {"r²SCAN": 1.54, "HSE06": 1.55, "PBEsol": 1.39}, "agreement_between_methods": "The three methods agree on the sign. They span 0.16 eV, or 11% of their mean size.", "parts_in_r²SCAN_eV": {"initial_state": 1.29, "screening": 0.25}, "alignment_and_images_included_in_r²SCAN_eV": 0.42, "reference_sites_in_r²SCAN": [{"neighbours": "4 Ga at 1.95 Å", "Bader_charge_e": -1.61}]}, {"line": "Ga 2p", "atom": "Ga5", "which": "of the Ga at and around the defect, the one with the largest initial-state shift, which is on or near a site of its own, 2.1 Å from the nearest part of the defect", "neighbours_in_r²SCAN": "4 N at 1.91 to 2.04 Å", "Bader_charge_in_r²SCAN_e": 1.6, "against": "the line of Ga in the perfect crystal", "shift_eV": {"r²SCAN": 0.75, "HSE06": 0.77, "PBEsol": 0.72}, "agreement_between_methods": "The three methods agree on the sign. They span 0.05 eV, or 7% of their mean size.", "parts_in_r²SCAN_eV": {"initial_state": 0.77, "screening": -0.02}, "alignment_and_images_included_in_r²SCAN_eV": 0.41, "reference_sites_in_r²SCAN": [{"neighbours": "4 N at 1.95 Å", "Bader_charge_e": 1.61}]}], "structure_in_r²SCAN": {"shape": "One In lies on a 4-fold site of Ga, with 4 N at 2.08 to 2.23 Å. One H lies between the sites, with 1 N at 1.03 Å. Those two atoms are 3.26 Å apart.", "largest_force_eV_per_Å": 0.02, "triplet_above_the_closed_shell_at_this_structure_and_k_point_eV": 3.08, "nearest_and_most_shifted_atoms": {"columns": "atom, x, y and z (Å from the defect's middle), Bader charge (e), and initial-state shift (eV; Ga 2p, In 3d and N 1s) from its own site in the perfect crystal, or for one of the defect's own atoms from its reference", "rows": ["In1 -1.342 0.774 0.511 +1.59 +0.98", "H2 1.342 -0.774 -0.511 +0.42 –", "N3 0.489 -0.281 -0.212 -1.60 +1.29", "N4 -3.031 -0.235 -0.175 -1.59 +0.39", "Ga5 1.965 0.875 0.600 +1.60 +0.77", "N6 -1.309 2.742 -0.174 -1.59 +0.39", "Ga7 0.223 -2.140 0.598 +1.60 +0.77", "N8 -1.312 0.756 2.604 -1.59 +0.43", "Ga9 0.239 -0.137 -2.236 +1.61 +0.72", "N10 1.847 -2.913 -0.112 -1.62 +0.45", "N11 3.451 -0.141 -0.112 -1.62 +0.45", "Ga12 3.450 -1.990 0.539 +1.62 +0.39", "Ga13 1.846 -2.918 -2.079 +1.61 +0.38", "Ga14 3.451 -0.139 -2.080 +1.61 +0.38", "N15 1.856 0.783 -2.726 -1.61 +0.42", "N16 0.251 -1.997 -2.726 -1.61 +0.42", "N17 -1.366 0.789 -2.700 -1.62 +0.55", "N18 0.250 -1.996 2.506 -1.61 +0.49", "N19 1.855 0.779 2.509 -1.61 +0.50", "N20 -1.363 -2.924 -0.118 -1.61 +0.49"]}, "references": {"In_Ga(0)": "One In lies on a 4-fold site of Ga, with 4 N at 2.10 to 2.11 Å."}, "primitive_cell_Å": ["3.1839 0.0000 0.0000", "-1.5920 2.7574 0.0000", "0.0000 0.0000 5.1846"], "supercell_matrix": [[3, -1, 1], [-2, -3, 2], [1, -2, -2]], "nearest_image_Å": 12.6}, "run_times": ["r²SCAN relaxation in VASP, with core levels and a triplet's single point, 2 runs (156 to 157 atoms): 978 to 1,300 s each on 16 vCPUs (AMD EPYC).", "r²SCAN relaxation of the perfect cell in VASP, with core levels (156 atoms): 701 s on 16 vCPUs (AMD EPYC).", "r²SCAN single point in VASP, and its Bader charges in critic2, 3 runs (156 to 157 atoms): 422 to 605 s each on 16 vCPUs (AMD EPYC).", "r²SCAN single points without a core hole and with each, in VASP, from a semilocal warm-up, 4 runs (156 to 157 atoms): 970 to 2,319 s each on 16 vCPUs (AMD EPYC, Intel Xeon).", "HSE06 single point without a core hole, in VASP, from a semilocal warm-up, 3 runs (156 to 157 atoms): 2,698 to 3,034 s each on 16 vCPUs (AMD EPYC).", "HSE06 single point with a core hole, in VASP, from a semilocal warm-up, 6 runs (156 to 157 atoms): 1,786 to 3,708 s each on 16 vCPUs (AMD EPYC, Intel Xeon).", "PBEsol single points without a core hole and with each, in VASP, from a semilocal warm-up, 4 runs (156 to 157 atoms): 486 to 1,332 s each on 16 vCPUs (AMD EPYC).", "PBEsol single point without a core hole, in VASP, from a semilocal warm-up (156 atoms): 181 s on 16 vCPUs (Intel Xeon)."]}